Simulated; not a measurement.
{"formula": "Nb5Te4", "space_group": "I4/m", "property": "orbital make-up of the electronic states", "method": {"name": "r²SCAN, with Löwdin's projections of the states", "program": "our DFT code", "known_error": "In our tests on 61 crystals, our DFT code and VASP agreed within 0.05 eV on a centre and 1 point on a share nine times in ten, but another choice of orbitals often changes a share by 10 to 60% of itself, and typically moves a centre by 0.1 eV, or by 0.3 for an early metal's d and 0.7 for a metal's p."}, "notes": ["Our DFT code projects the states on free atoms' orbitals, made orthogonal by Löwdin's method, and our own script averages over energy, so counts and shares are approximate.", "A shell's centre is the mean energy of the middle 80% of its filled states, over all its element's atoms, and its marks are the means around their 10% and 90% points. Its count includes its share of the bonds, so a formally empty shell has one too.", "Energies are from the Fermi level, and states are counted down to −17 eV. A shell may have gaps between its marks, so its centre is a mean and needn't be a level. Weight in a distant band can pull a mark far out, and the centre too.", "Densities of states are of both spins, and are converged to about 5%, except beside narrow peaks and in dips. Those at the Fermi level are averaged over about 0.1 eV, so beside a steep edge they take in its tail.", "The rest of the states lies in shells that aren't named, such as most elements' outer s, or in no orbital, as between the atoms. Most metals' empty p shells aren't projected on, so their neighbours' counts and shares take in part of that weight.", "These states are calculated without spin–orbit coupling, which would split Te 5p.", "The remaining notes are on the crystal's structure and ground state.", "A real form can lie above another if it is made at high pressure or temperature. DFT can also misrank two forms, as r²SCAN puts rutile above anatase, and hcp Co above bcc."], "structure": {"cell": {"a": 10.377, "c": 3.709}, "sites": [["Nb", "2a", 0, 0, 0], ["Nb", "8h", 0.3131, 0.382, 0], ["Te", "8h", 0.0624, 0.2844, 0]], "relaxed_in": "r²SCAN", "starting_structure": "a measured one from the Crystallography Open Database"}, "values": {"filled_shells": {"Nb 4d": {"electrons_per_atom": 4.5, "centre_eV": -2.6, "lower_mark_eV": -6.3, "upper_mark_eV": -0.6}, "Te 5s": {"electrons_per_atom": 1.6, "centre_eV": -12.82, "lower_mark_eV": -13.5, "upper_mark_eV": -9.5}, "Te 5p": {"electrons_per_atom": 4.1, "centre_eV": -4.68, "lower_mark_eV": -6.4, "upper_mark_eV": -2.5}}, "states_at_the_fermi_level_per_eV_per_atom": 0.57, "mean_states_per_eV_per_atom_in_ranges_from_the_fermi_level": {"−1.5 to 0 eV": 0.51, "−0.3 to 0 eV": 0.55, "0 to 0.3 eV": 0.59, "0 to 1.5 eV": 0.79}, "shares_at_the_fermi_level_percent": {"Nb 4d": 84, "Te 5p": 10, "Te 5s": 1, "the rest": 5}, "states_at_the_fermi_level_per_eV_per_atom_of_its_element": {"Nb 4d": 0.86, "Te 5s": 0.015, "Te 5p": 0.12}}, "ground_state": {"method": "r²SCAN", "program": "our DFT code", "energy_above_hull_meV_per_atom": 17, "magnetic_order": "none"}, "notes_on_the_results": {"notes": ["Within 1.5 eV of the Fermi level the density of states, per eV and atom and averaged over about 0.1 eV, is highest (1.01) at the upper end of that range. Within 1.5 eV of the Fermi level it is lowest (0.42) at −0.35 eV.", "The remaining notes are on the crystal's structure and ground state.", "The crystal lies 17 meV per atom above another structure of this formula, one from the Materials Project in space group I4/m too, with much the same sites but 8% larger in volume."]}, "run_times": {"this_property": ["Our DFT code, r²SCAN single point with density of states (9 atoms, 10×10×10 k-mesh, 19×19×19 k-mesh for the density of states): 2.0 min on 16 vCPUs (Intel Xeon)."]}}